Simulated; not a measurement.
{"formula": "BaIn2Se2S2", "space_group": "Cccm", "property": "orbital make-up of the electronic states", "method": {"name": "r²SCAN+rVV10, with Löwdin's projections of the states", "program": "our DFT code", "known_error": "In our tests on 61 crystals, our DFT code and VASP agreed within 0.05 eV on a centre and 1 point on a share nine times in ten, but another choice of orbitals often changes a share by 10 to 60% of itself, and typically moves a centre by 0.1 eV, or by 0.3 for an early metal's d and 0.7 for a metal's p."}, "notes": ["Our DFT code projects the states on free atoms' orbitals, made orthogonal by Löwdin's method, and our own script averages over energy, so counts and shares are approximate.", "A shell's centre is the mean energy of the middle 80% of its filled states, over all its element's atoms, and its marks are the means around their 10% and 90% points. Its count includes its share of the bonds, so a formally empty shell has one too.", "Energies are from the valence-band top, and states are counted down to −17 eV. A shell may have gaps between its marks, so its centre is a mean and needn't be a level. Weight in a distant band can pull a mark far out, and the centre too.", "The shares of the highest filled and the lowest empty state are means over any states that are degenerate with them. Those within 0.3 eV can differ, since a flatter band nearby can outweigh that state.", "The rest of the states lies in shells that aren't named, such as most elements' outer s, or in no orbital, as between the atoms. At the lowest empty state it is so large that the named shells are a poor description. Most metals' empty p shells aren't projected on, so their neighbours' counts and shares take in part of that weight.", "The empty d shell of Ba is projected on for the shares, and not for the counts.", "The d shell of Ba is wide enough to take in part of the neighbours' states, so its weight in the filled states can be too high.", "These states are calculated without spin–orbit coupling, which would split Ba 5p, In 5p and Se 4p.", "The remaining notes are on the crystal's structure and ground state.", "The gap in r²SCAN+rVV10 is typically 20 to 30% too narrow, by our tests."], "values": {"filled_shells": {"Ba 5p": {"electrons_per_atom": 6.0, "centre_eV": -11.88, "lower_mark_eV": -12.6, "upper_mark_eV": -11.0}, "In 5s": {"electrons_per_atom": 1.0, "centre_eV": -5.51, "lower_mark_eV": -12.3, "upper_mark_eV": -3.4}, "In 5p": {"electrons_per_atom": 1.6, "centre_eV": null, "lower_mark_eV": null, "upper_mark_eV": -1.3}, "Se 4p": {"electrons_per_atom": 4.8, "centre_eV": -1.5, "lower_mark_eV": -4.0, "upper_mark_eV": -0.5}, "S 3p": {"electrons_per_atom": 4.9, "centre_eV": -1.69, "lower_mark_eV": -4.1, "upper_mark_eV": -0.6}}, "shares_within_0.3_eV_of_the_valence_band_top_percent": {"Se 4p": 49, "S 3p": 46, "In 5p": 1, "Ba 5d": 1, "the rest": 3}, "shares_within_0.3_eV_of_the_conduction_band_bottom_percent": {"In 5s": 40, "Se 4p": 16, "S 3p": 14, "Ba 5d": 9, "In 5p": 4, "the rest": 18}, "shares_of_the_highest_filled_state_percent": {"S 3p": 53, "Se 4p": 44, "In 5p": 1, "the rest": 3}, "shares_of_the_lowest_empty_state_percent": {"In 5s": 27, "Se 4p": 15, "S 3p": 12, "In 5p": 1, "the rest": 45}}, "structure": {"cell": {"a": 6.68, "b": 11.146, "c": 11.118}, "sites": [["Ba", "4a", 0, 0, 0.25], ["In", "8l", 0.0035, 0.2711, 0], ["Se", "8k", 0.25, 0.25, 0.3236], ["S", "8l", 0.2212, 0.0834, 0]], "relaxed_in": "r²SCAN+rVV10", "starting_structure": "a calculated one, made by putting other elements into a structure from the Materials Project or the Crystallography Open Database and relaxing it with the learned potential PET-OMat"}, "ground_state": {"method": "r²SCAN+rVV10", "program": "our DFT code", "energy_above_hull_meV_per_atom": 13, "magnetic_order": "none"}, "notes_on_the_results": {"notes": ["Part of In 5p lies far down, among the s bands, which pull its lower mark down to −12.4 eV, and can pull its centre too, which comes out at −5.17 eV, so neither is given as a value.", "The highest energy at which Ba 5p holds most of the states is −11.88 eV, with no empty range between that and the next filled states."]}, "run_times": {"this_property": ["Our DFT code, r²SCAN+rVV10 single point with density of states, 2 runs (14 atoms, 75 k-points, 500-point k-mesh for the density of states): 31 to 33 s each on 16 vCPUs (AMD EPYC).", "Of these, the runs added for the analysis of the shells (methods run: r²SCAN+rVV10) used 8.8 vCPU-minutes.", "Of these, the runs added for the analysis of the band edges (methods run: r²SCAN+rVV10) used 8.3 vCPU-minutes.", "A calculation may also rest on runs that weren't added for it."]}}